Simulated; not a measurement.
{"material": "amorphous Mg₀.₆Y₀.₄O₁.₂ on 4H-SiC", "family": "amorphous insulators on GaN and silicon carbide", "design": {"channel": "4H-SiC", "host": "Mg", "guest": "Y", "share": 0.4, "nitrogen": 0}, "what": "one periodic stack of amorphous Mg₀.₆Y₀.₄O₁.₂ and 4H-SiC(0001), with two interfaces", "formula": "Mg30Y20C120H24O72Si120", "method": "Quenched from the melt with the learned potential PET-MAD, and partly relaxed in r²SCAN with the channel's inner planes held. The barriers use this stack's line-up, HSE06 edges for the channel, and dielectric-dependent PBE0 edges for the vibrating glass. The channel is two mirrored halves, whose backs are capped with hydrogen and face each other across a gap.", "check_against_measurements": {"summary": "Barriers for holes were compared with 18 photoemission values from three groups, mostly of simple oxides on GaN. A change of insulator within one group's values was 0.63 eV off, against 1.03 eV for predicting no change, but among the metal oxides alone it was hardly better than predicting no change. Barriers for electrons failed the same check (1.6 eV off, no better than no change), and oxynitrides, the interface's own dipole and the other properties are unchecked.", "properties": {"barrier for holes": {"bar": "missed, with an error in a change of 0.63 eV, where 0.5 was allowed and predicting no change gives 1.03", "least_change_taken_as_resolved": "0.65 eV"}}, "failed": {"barrier for electrons": "an error in a change of 1.63 eV, against a bar of 0.50 and 1.60 for predicting no change"}}, "known_limit": "Against 12 measured cases on GaN and SiC, ten of this method's conduction edges were within about 0.8 eV, as often high as low. MgO's was about 3 eV too low, and that of an oxide of Al and Ti 1.5 eV too high. So a change in the barrier for electrons between insulators was no better than predicting none.", "caveats": ["By our own rule, a cell is partly crystallised if its cations' strongest Bragg peak is over half a perfect crystal's. Glassy ones have 0.15 to 0.4 of it, and some lie between.", "The hybrid's gaps of these glasses can miss those of real films by about 2 eV either way. Silica's is 9.9 eV against a measured 8.9 (Afanas'ev and Stesmans, 2000), and MgO's barriers on GaN are 2.3 eV for holes and 0.1 for electrons, against a measured 1.2 and 2.8 (Supardan and colleagues, 2019)."], "why_null": "On GaN, this method put the conduction edge about 3 eV too low for MgO, and 1.5 eV too high for an oxide of Al and Ti, so it gives no barrier for electrons for insulators like those.", "quench_ps": 13.8, "partly_crystallised": false, "strongest_bragg_peak_of_the_cations": 0.181, "barriers_ev": {"electrons": null, "holes": 2.643}, "r2scan_gap_at_one_k_point_ev": 2.224, "largest_force_left_ev_angstrom": 0.124, "structure_from_learned_potential": {"lattice_angstrom": [[9.228, 5.328, 0.0], [-9.228, 5.328, 0.0], [0.0, 0.0, 46.392]], "sites_fractional": [["Si", 0.0048, 0.5046, 0.5911], ["Si", 0.1672, 0.8353, 0.591], ["Si", 0.0018, 0.0048, 0.5908], ["Si", 0.1693, 0.3352, 0.5906], ["Si", 0.339, 0.6731, 0.5904], ["Si", 0.337, 0.171, 0.5913], ["Si", 0.5079, 0.502, 0.5912], ["Si", 0.6679, 0.8371, 0.5915], ["Si", 0.5015, 0.0034, 0.5906], ["Si", 0.6738, 0.3344, 0.5916], ["Si", 0.8371, 0.6705, 0.5919], ["Si", 0.8339, 0.1675, 0.5909], ["C", 0.1705, 0.6704, 0.5774], ["C", 0.3335, 0.0025, 0.5776], ["C", 0.1698, 0.1693, 0.5772], ["C", 0.3386, 0.5035, 0.5781], ["C", 0.5035, 0.8373, 0.577], ["C", 0.5051, 0.3349, 0.5779], ["C", 0.6702, 0.6705, 0.5779], ["C", 0.8344, 0.0015, 0.5773], ["C", 0.6689, 0.168, 0.577], ["C", 0.8374, 0.5037, 0.5779], ["C", 0.0021, 0.8368, 0.5777], ["C", 0.002, 0.3358, 0.5777], ["Si", 0.1672, 0.6673, 0.5365], ["Si", 0.333, 0.0005, 0.5367], ["Si", 0.1672, 0.1669, 0.5365], ["Si", 0.3344, 0.5006, 0.5368], ["Si", 0.5008, 0.834, 0.5364], ["Si", 0.5009, 0.3335, 0.5368], ["Si", 0.6673, 0.6674, 0.5368], ["Si", 0.8332, 0.0, 0.5366], ["Si", 0.667, 0.1669, 0.5365], ["Si", 0.8338, 0.5006, 0.5369], ["Si", 0.0002, 0.8338, 0.5367], ["Si", 0.0, 0.3337, 0.5367], ["C", 0.1667, 0.5, 0.523], ["C", 0.3333, 0.8333, 0.523], ["C", 0.1667, 1.0, 0.523], ["C", 0.3333, 0.3333, 0.523], ["C", 0.5, 0.6667, 0.523], ["C", 0.5, 0.1667, 0.523], ["C", 0.6667, 0.5, 0.523], ["C", 0.8333, 0.8333, 0.523], ["C", 0.6667, 1.0, 0.523], ["C", 0.8333, 0.3333, 0.523], ["C", 0.0, 0.6667, 0.523], ["C", 0.0, 0.1667, 0.523], ["Si", 0.1667, 0.5, 0.4822], ["Si", 0.3333, 0.8333, 0.4822], ["Si", 0.1667, 1.0, 0.4822], ["Si", 0.3333, 0.3333, 0.4822], ["Si", 0.5, 0.6667, 0.4822], ["Si", 0.5, 0.1667, 0.4822], ["Si", 0.6667, 0.5, 0.4822], ["Si", 0.8333, 0.8333, 0.4822], ["Si", 0.6667, 1.0, 0.4822], ["Si", 0.8333, 0.3333, 0.4822], ["Si", 0.0, 0.6667, 0.4822], ["Si", 0.0, 0.1667, 0.4822], ["C", 0.1667, 0.6667, 0.4686], ["C", 0.3333, 0.0, 0.4686], ["C", 0.1667, 0.1667, 0.4686], ["C", 0.3333, 0.5, 0.4686], ["C", 0.5, 0.8333, 0.4686], ["C", 0.5, 0.3333, 0.4686], ["C", 0.6667, 0.6667, 0.4686], ["C", 0.8333, 0.0, 0.4686], ["C", 0.6667, 0.1667, 0.4686], ["C", 0.8333, 0.5, 0.4686], ["C", 0.0, 0.8333, 0.4686], ["C", 0.0, 0.3333, 0.4686], ["Si", 0.1667, 0.6667, 0.4279], ["Si", 0.3333, 0.0, 0.4279], ["Si", 0.1667, 0.1667, 0.4279], ["Si", 0.3333, 0.5, 0.4279], ["Si", 0.5, 0.8333, 0.4279], ["Si", 0.5, 0.3333, 0.4279], ["Si", 0.6667, 0.6667, 0.4279], ["Si", 0.8333, 0.0, 0.4279], ["Si", 0.6667, 0.1667, 0.4279], ["Si", 0.8333, 0.5, 0.4279], ["Si", 0.0, 0.8333, 0.4279], ["Si", 0.0, 0.3333, 0.4279], ["C", 1.0, 0.5, 0.4144], ["C", 0.1667, 0.8333, 0.4144], ["C", 0.0, 0.0, 0.4144], ["C", 0.1667, 0.3333, 0.4144], ["C", 0.3333, 0.6667, 0.4144], ["C", 0.3333, 0.1667, 0.4144], ["C", 0.5, 0.5, 0.4144], ["C", 0.6667, 0.8333, 0.4144], ["C", 0.5, 1.0, 0.4144], ["C", 0.6667, 0.3333, 0.4144], ["C", 0.8333, 0.6667, 0.4144], ["C", 0.8333, 0.1667, 0.4144], ["Si", 1.0, 0.5, 0.3736], ["Si", 0.1667, 0.8333, 0.3736], ["Si", 0.0, 0.0, 0.3736], ["Si", 0.1667, 0.3333, 0.3736], ["Si", 0.3333, 0.6667, 0.3736], ["Si", 0.3333, 0.1667, 0.3736], ["Si", 0.5, 0.5, 0.3736], ["Si", 0.6667, 0.8333, 0.3736], ["Si", 0.5, 1.0, 0.3736], ["Si", 0.6667, 0.3333, 0.3736], ["Si", 0.8333, 0.6667, 0.3736], ["Si", 0.8333, 0.1667, 0.3736], ["C", 0.1667, 0.6667, 0.36], ["C", 0.3333, 0.0, 0.36], ["C", 0.1667, 0.1667, 0.36], ["C", 0.3333, 0.5, 0.36], ["C", 0.5, 0.8333, 0.36], ["C", 0.5, 0.3333, 0.36], ["C", 0.6667, 0.6667, 0.36], ["C", 0.8333, 0.0, 0.36], ["C", 0.6667, 0.1667, 0.36], ["C", 0.8333, 0.5, 0.36], ["C", 0.0, 0.8333, 0.36], ["C", 0.0, 0.3333, 0.36], ["H", 0.1667, 0.6667, 0.337], ["H", 0.3333, 0.0, 0.337], ["H", 0.1667, 0.1667, 0.337], ["H", 0.3333, 0.5, 0.337], ["H", 0.5, 0.8333, 0.337], ["H", 0.5, 0.3333, 0.337], ["H", 0.6667, 0.6667, 0.337], ["H", 0.8333, 0.0, 0.337], ["H", 0.6667, 0.1667, 0.337], ["H", 0.8333, 0.5, 0.337], ["H", 0.0, 0.8333, 0.337], ["H", 0.0, 0.3333, 0.337], ["Si", 0.0051, 0.5044, 0.9999], ["Si", 0.165, 0.8404, 0.9995], ["Si", 0.0003, 0.0049, 0.9996], ["Si", 0.1728, 0.3381, 0.0006], ["Si", 0.3366, 0.6716, 0.9993], ["Si", 0.3391, 0.17, 0.0005], ["Si", 0.5001, 0.5013, 0.0001], ["Si", 0.6681, 0.8343, 0.0001], ["Si", 0.5008, 0.0004, 0.9997], ["Si", 0.6688, 0.3356, 0.9986], ["Si", 0.8326, 0.6708, 0.9997], ["Si", 0.8403, 0.1756, 0.9994], ["C", 0.1695, 0.6732, 0.0125], ["C", 0.335, 0.0014, 0.0138], ["C", 0.1696, 0.1685, 0.0133], ["C", 0.3362, 0.5056, 0.0139], ["C", 0.5023, 0.8356, 0.0133], ["C", 0.5041, 0.3363, 0.0134], ["C", 0.6672, 0.6685, 0.0138], ["C", 0.8342, 0.0043, 0.013], ["C", 0.6687, 0.1692, 0.0123], ["C", 0.8355, 0.503, 0.0124], ["C", 0.9989, 0.8371, 0.0132], ["C", 0.0046, 0.3386, 0.0139], ["Si", 0.1673, 0.6679, 0.0539], ["Si", 0.3335, 0.9999, 0.0543], ["Si", 0.167, 0.1667, 0.0542], ["Si", 0.3338, 0.5013, 0.0543], ["Si", 0.5003, 0.8335, 0.0542], ["Si", 0.501, 0.3338, 0.0542], ["Si", 0.6667, 0.667, 0.0543], ["Si", 0.8335, 0.0008, 0.054], ["Si", 0.6669, 0.1671, 0.0538], ["Si", 0.8333, 0.5002, 0.0538], ["Si", 0.9998, 0.834, 0.0541], ["Si", 0.0007, 0.3342, 0.0544], ["C", 0.1667, 0.5, 0.0677], ["C", 0.3333, 0.8333, 0.0677], ["C", 0.1667, 1.0, 0.0677], ["C", 0.3333, 0.3333, 0.0677], ["C", 0.5, 0.6667, 0.0677], ["C", 0.5, 0.1667, 0.0677], ["C", 0.6667, 0.5, 0.0677], ["C", 0.8333, 0.8333, 0.0677], ["C", 0.6667, 1.0, 0.0677], ["C", 0.8333, 0.3333, 0.0677], ["C", 0.0, 0.6667, 0.0677], ["C", 0.0, 0.1667, 0.0677], ["Si", 0.1667, 0.5, 0.1085], ["Si", 0.3333, 0.8333, 0.1085], ["Si", 0.1667, 1.0, 0.1085], ["Si", 0.3333, 0.3333, 0.1085], ["Si", 0.5, 0.6667, 0.1085], ["Si", 0.5, 0.1667, 0.1085], ["Si", 0.6667, 0.5, 0.1085], ["Si", 0.8333, 0.8333, 0.1085], ["Si", 0.6667, 1.0, 0.1085], ["Si", 0.8333, 0.3333, 0.1085], ["Si", 0.0, 0.6667, 0.1085], ["Si", 0.0, 0.1667, 0.1085], ["C", 0.1667, 0.6667, 0.1221], ["C", 0.3333, 0.0, 0.1221], ["C", 0.1667, 0.1667, 0.1221], ["C", 0.3333, 0.5, 0.1221], ["C", 0.5, 0.8333, 0.1221], ["C", 0.5, 0.3333, 0.1221], ["C", 0.6667, 0.6667, 0.1221], ["C", 0.8333, 0.0, 0.1221], ["C", 0.6667, 0.1667, 0.1221], ["C", 0.8333, 0.5, 0.1221], ["C", 0.0, 0.8333, 0.1221], ["C", 0.0, 0.3333, 0.1221], ["Si", 0.1667, 0.6667, 0.1628], ["Si", 0.3333, 0.0, 0.1628], ["Si", 0.1667, 0.1667, 0.1628], ["Si", 0.3333, 0.5, 0.1628], ["Si", 0.5, 0.8333, 0.1628], ["Si", 0.5, 0.3333, 0.1628], ["Si", 0.6667, 0.6667, 0.1628], ["Si", 0.8333, 0.0, 0.1628], ["Si", 0.6667, 0.1667, 0.1628], ["Si", 0.8333, 0.5, 0.1628], ["Si", 0.0, 0.8333, 0.1628], ["Si", 0.0, 0.3333, 0.1628], ["C", 1.0, 0.5, 0.1763], ["C", 0.1667, 0.8333, 0.1763], ["C", 0.0, 0.0, 0.1763], ["C", 0.1667, 0.3333, 0.1763], ["C", 0.3333, 0.6667, 0.1763], ["C", 0.3333, 0.1667, 0.1763], ["C", 0.5, 0.5, 0.1763], ["C", 0.6667, 0.8333, 0.1763], ["C", 0.5, 1.0, 0.1763], ["C", 0.6667, 0.3333, 0.1763], ["C", 0.8333, 0.6667, 0.1763], ["C", 0.8333, 0.1667, 0.1763], ["Si", 1.0, 0.5, 0.2171], ["Si", 0.1667, 0.8333, 0.2171], ["Si", 0.0, 0.0, 0.2171], ["Si", 0.1667, 0.3333, 0.2171], ["Si", 0.3333, 0.6667, 0.2171], ["Si", 0.3333, 0.1667, 0.2171], ["Si", 0.5, 0.5, 0.2171], ["Si", 0.6667, 0.8333, 0.2171], ["Si", 0.5, 1.0, 0.2171], ["Si", 0.6667, 0.3333, 0.2171], ["Si", 0.8333, 0.6667, 0.2171], ["Si", 0.8333, 0.1667, 0.2171], ["C", 0.1667, 0.6667, 0.2307], ["C", 0.3333, 0.0, 0.2307], ["C", 0.1667, 0.1667, 0.2307], ["C", 0.3333, 0.5, 0.2307], ["C", 0.5, 0.8333, 0.2307], ["C", 0.5, 0.3333, 0.2307], ["C", 0.6667, 0.6667, 0.2307], ["C", 0.8333, 0.0, 0.2307], ["C", 0.6667, 0.1667, 0.2307], ["C", 0.8333, 0.5, 0.2307], ["C", 0.0, 0.8333, 0.2307], ["C", 0.0, 0.3333, 0.2307], ["H", 0.1667, 0.6667, 0.2538], ["H", 0.3333, 0.0, 0.2538], ["H", 0.1667, 0.1667, 0.2538], ["H", 0.3333, 0.5, 0.2538], ["H", 0.5, 0.8333, 0.2538], ["H", 0.5, 0.3333, 0.2538], ["H", 0.6667, 0.6667, 0.2538], ["H", 0.8333, 0.0, 0.2538], ["H", 0.6667, 0.1667, 0.2538], ["H", 0.8333, 0.5, 0.2538], ["H", 0.0, 0.8333, 0.2538], ["H", 0.0, 0.3333, 0.2538], ["Y", 0.8455, 0.5171, 0.9372], ["O", 0.3908, 0.4963, 0.8561], ["O", 0.1754, 0.7194, 0.733], ["Mg", 0.6783, 0.7976, 0.705], ["Mg", 0.4277, 0.7141, 0.8394], ["Mg", 0.5804, 0.6168, 0.8793], ["O", 0.3681, 0.5099, 0.7966], ["O", 0.9921, 0.1912, 0.6764], ["Mg", 0.4326, 0.2161, 0.7614], ["O", 0.0166, 0.5138, 0.6266], ["O", 0.3265, 0.8178, 0.6767], ["O", 0.926, 0.4649, 0.898], ["Mg", 0.5161, 0.8804, 0.6532], ["Mg", 0.916, 0.1406, 0.7663], ["O", 0.2676, 0.1306, 0.9088], ["O", 0.6708, 0.9713, 0.6826], ["O", 0.6869, 0.3314, 0.6267], ["Mg", 0.7518, 0.315, 0.7867], ["Y", 0.7379, 0.414, 0.8703], ["O", 0.3473, 0.1651, 0.9654], ["O", 0.7133, 0.0002, 0.9145], ["Y", 0.4618, 0.3881, 0.8194], ["O", 0.5208, 0.3582, 0.7306], ["O", 0.3427, 0.683, 0.9632], ["Mg", 0.3307, 0.0005, 0.6465], ["O", 0.1528, 0.9975, 0.6745], ["O", 0.7245, 0.7021, 0.7956], ["Mg", 0.6485, 0.6415, 0.9413], ["Mg", 0.2116, 0.8724, 0.7622], ["Mg", 0.222, 0.352, 0.7668], ["O", 0.5221, 0.5043, 0.627], ["O", 0.001, 0.0127, 0.6263], ["O", 0.6701, 0.5364, 0.8445], ["Y", 0.3244, 0.0428, 0.8711], ["O", 0.1245, 0.9291, 0.8437], ["O", 0.8612, 0.1897, 0.9642], ["Mg", 0.1666, 0.1735, 0.6506], ["Mg", 0.9965, 0.8513, 0.6485], ["Mg", 0.8305, 0.0127, 0.9465], ["O", 0.2844, 0.2237, 0.7856], ["O", 0.6709, 0.3326, 0.9624], ["O", 0.9969, 0.0098, 0.9638], ["Mg", 0.1694, 0.0386, 0.9452], ["Y", 0.5133, 0.0051, 0.7982], ["Mg", 0.8133, 0.5918, 0.8121], ["O", 0.3103, 0.2115, 0.8464], ["O", 0.1605, 0.8557, 0.9638], ["O", 0.3038, 0.3266, 0.6816], ["O", 0.6129, 0.8026, 0.861], ["Y", 0.1635, 0.7652, 0.8278], ["O", 0.3392, 0.1734, 0.6274], ["O", 0.3132, 0.5089, 0.7349], ["O", 0.4093, 0.9261, 0.8436], ["Y", 0.0786, 0.5646, 0.7679], ["Y", 0.2423, 0.3066, 0.8819], ["O", 0.855, 0.4571, 0.7572], ["O", 0.8309, 0.1632, 0.6261], ["Mg", 0.033, 0.3534, 0.9444], ["O", 0.8172, 0.965, 0.7373], ["O", 0.5089, 0.8038, 0.7303], ["O", 0.9549, 0.0186, 0.7964], ["O", 0.1607, 0.8308, 0.6273], ["Y", 0.4984, 0.1582, 0.9333], ["Y", 0.5432, 0.3157, 0.661], ["O", 0.7231, 0.1322, 0.7698], ["Mg", 0.1418, 0.3531, 0.703], ["Y", 0.0053, 0.0374, 0.7075], ["Y", 0.7449, 0.4961, 0.7235], ["Mg", 0.6863, 0.6888, 0.6488], ["O", 0.1765, 0.4225, 0.9124], ["O", 0.4903, 0.9879, 0.964], ["O", 0.4007, 0.9274, 0.9104], ["O", 0.1014, 0.9408, 0.7383], ["O", 0.1765, 0.3324, 0.6257], ["O", 0.845, 0.8476, 0.6764], ["Mg", 0.5435, 0.8399, 0.9337], ["Y", 0.8971, 0.3401, 0.6568], ["O", 0.344, 0.6825, 0.6262], ["Y", 0.3424, 0.5061, 0.6522], ["O", 0.1642, 0.517, 0.6793], ["O", 0.706, 0.6731, 0.7359], ["O", 0.6732, 0.8324, 0.9644], ["O", 0.6631, 0.8403, 0.6274], ["Mg", 0.2983, 0.823, 0.9452], ["O", 0.0574, 0.362, 0.7923], ["O", 0.006, 0.7173, 0.79], ["O", 0.0089, 0.5037, 0.9643], ["O", 0.4145, 0.0285, 0.7491], ["O", 0.7616, 0.4008, 0.6837], ["O", 0.5541, 0.2531, 0.7971], ["O", 0.8515, 0.4269, 0.8245], ["O", 0.2877, 0.7963, 0.7904], ["Mg", 0.1516, 0.0902, 0.816], ["O", 0.5552, 0.826, 0.8023], ["O", 0.841, 0.6828, 0.6271], ["O", 0.4944, 0.5009, 0.9654], ["O", 0.7405, 0.0929, 0.8349], ["O", 0.6949, 0.5379, 0.907], ["Mg", 0.4382, 0.4606, 0.7115], ["Y", 0.278, 0.9533, 0.7062], ["Y", 0.7562, 0.8917, 0.824], ["Mg", 0.3084, 0.6765, 0.711], ["Mg", 0.098, 0.481, 0.8801], ["Y", 0.8959, 0.8324, 0.7641], ["O", 0.0714, 0.2326, 0.7373], ["Mg", 0.3418, 0.5143, 0.942], ["Y", 0.6268, 0.0308, 0.7251], ["O", 0.8228, 0.6704, 0.9643], ["O", 0.46, 0.1139, 0.6812], ["Y", 0.612, 0.0047, 0.8759], ["O", 0.5707, 0.2, 0.8857], ["O", 0.5407, 0.6163, 0.6815], ["O", 0.2102, 0.6102, 0.8472], ["Mg", 0.9181, 0.2772, 0.8281], ["Mg", 0.8303, 0.0127, 0.6525], ["O", 0.4897, 0.9993, 0.6254], ["Mg", 0.2101, 0.4494, 0.8254], ["Mg", 0.1801, 0.6718, 0.6493], ["O", 0.5065, 0.6541, 0.9166], ["O", 0.0741, 0.3097, 0.8548], ["Y", 0.5258, 0.6763, 0.7668], ["O", 0.1841, 0.3488, 0.9659]]}, "structure_after_r2scan": {"lattice_angstrom": [[9.228, 5.328, 0.0], [-9.228, 5.328, 0.0], [0.0, 0.0, 46.392]], "sites_fractional": [["Si", 0.0004, 0.4996, 0.5909], ["Si", 0.1628, 0.8301, 0.5908], ["Si", 0.9978, 0.0, 0.5906], ["Si", 0.1648, 0.3299, 0.5905], ["Si", 0.3351, 0.6684, 0.5905], ["Si", 0.3327, 0.1661, 0.5912], ["Si", 0.5036, 0.4975, 0.5909], ["Si", 0.664, 0.8326, 0.5913], ["Si", 0.4974, 0.9989, 0.5908], ["Si", 0.6699, 0.3305, 0.5914], ["Si", 0.8328, 0.6657, 0.5915], ["Si", 0.8301, 0.1631, 0.5909], ["C", 0.167, 0.666, 0.5774], ["C", 0.3302, 0.9984, 0.5776], ["C", 0.1663, 0.1651, 0.5772], ["C", 0.3346, 0.4993, 0.5782], ["C", 0.4997, 0.8335, 0.5771], ["C", 0.5014, 0.3309, 0.5779], ["C", 0.6664, 0.6664, 0.5777], ["C", 0.8311, 0.9978, 0.5773], ["C", 0.6652, 0.164, 0.5771], ["C", 0.8339, 0.4998, 0.5778], ["C", 0.9986, 0.8327, 0.5775], ["C", 0.9985, 0.3317, 0.5776], ["Si", 0.1667, 0.6666, 0.5366], ["Si", 0.3325, 0.9997, 0.5367], ["Si", 0.1666, 0.1661, 0.5365], ["Si", 0.3338, 0.5, 0.5368], ["Si", 0.5002, 0.8334, 0.5365], ["Si", 0.5003, 0.3327, 0.5368], ["Si", 0.6667, 0.6667, 0.5368], ["Si", 0.8326, 0.9993, 0.5366], ["Si", 0.6663, 0.1661, 0.5366], ["Si", 0.8333, 0.4999, 0.5369], ["Si", 0.9997, 0.8332, 0.5367], ["Si", 0.9994, 0.3329, 0.5367], ["C", 0.1667, 0.5, 0.523], ["C", 0.3333, 0.8333, 0.523], ["C", 0.1667, 1.0, 0.523], ["C", 0.3333, 0.3333, 0.523], ["C", 0.5, 0.6667, 0.523], ["C", 0.5, 0.1667, 0.523], ["C", 0.6667, 0.5, 0.523], ["C", 0.8333, 0.8333, 0.523], ["C", 0.6667, 1.0, 0.523], ["C", 0.8333, 0.3333, 0.523], ["C", 0.0, 0.6667, 0.523], ["C", 0.0, 0.1667, 0.523], ["Si", 0.1667, 0.5, 0.4822], ["Si", 0.3333, 0.8333, 0.4822], ["Si", 0.1667, 1.0, 0.4822], ["Si", 0.3333, 0.3333, 0.4822], ["Si", 0.5, 0.6667, 0.4822], ["Si", 0.5, 0.1667, 0.4822], ["Si", 0.6667, 0.5, 0.4822], ["Si", 0.8333, 0.8333, 0.4822], ["Si", 0.6667, 1.0, 0.4822], ["Si", 0.8333, 0.3333, 0.4822], ["Si", 0.0, 0.6667, 0.4822], ["Si", 0.0, 0.1667, 0.4822], ["C", 0.1667, 0.6667, 0.4686], ["C", 0.3333, 0.0, 0.4686], ["C", 0.1667, 0.1667, 0.4686], ["C", 0.3333, 0.5, 0.4686], ["C", 0.5, 0.8333, 0.4686], ["C", 0.5, 0.3333, 0.4686], ["C", 0.6667, 0.6667, 0.4686], ["C", 0.8333, 0.0, 0.4686], ["C", 0.6667, 0.1667, 0.4686], ["C", 0.8333, 0.5, 0.4686], ["C", 0.0, 0.8333, 0.4686], ["C", 0.0, 0.3333, 0.4686], ["Si", 0.1667, 0.6667, 0.4279], ["Si", 0.3333, 0.0, 0.4279], ["Si", 0.1667, 0.1667, 0.4279], ["Si", 0.3333, 0.5, 0.4279], ["Si", 0.5, 0.8333, 0.4279], ["Si", 0.5, 0.3333, 0.4279], ["Si", 0.6667, 0.6667, 0.4279], ["Si", 0.8333, 0.0, 0.4279], ["Si", 0.6667, 0.1667, 0.4279], ["Si", 0.8333, 0.5, 0.4279], ["Si", 0.0, 0.8333, 0.4279], ["Si", 0.0, 0.3333, 0.4279], ["C", 1.0, 0.5, 0.4144], ["C", 0.1667, 0.8333, 0.4144], ["C", 0.0, 0.0, 0.4144], ["C", 0.1667, 0.3333, 0.4144], ["C", 0.3333, 0.6667, 0.4144], ["C", 0.3333, 0.1667, 0.4144], ["C", 0.5, 0.5, 0.4144], ["C", 0.6667, 0.8333, 0.4144], ["C", 0.5, 1.0, 0.4144], ["C", 0.6667, 0.3333, 0.4144], ["C", 0.8333, 0.6667, 0.4144], ["C", 0.8333, 0.1667, 0.4144], ["Si", 1.0, 0.5, 0.3736], ["Si", 0.1667, 0.8333, 0.3736], ["Si", 0.0, 0.0, 0.3736], ["Si", 0.1667, 0.3333, 0.3736], ["Si", 0.3333, 0.6667, 0.3736], ["Si", 0.3333, 0.1667, 0.3736], ["Si", 0.5, 0.5, 0.3736], ["Si", 0.6667, 0.8333, 0.3736], ["Si", 0.5, 1.0, 0.3736], ["Si", 0.6667, 0.3333, 0.3736], ["Si", 0.8333, 0.6667, 0.3736], ["Si", 0.8333, 0.1667, 0.3736], ["C", 0.1667, 0.6667, 0.36], ["C", 0.3333, 0.0, 0.36], ["C", 0.1667, 0.1667, 0.36], ["C", 0.3333, 0.5, 0.36], ["C", 0.5, 0.8333, 0.36], ["C", 0.5, 0.3333, 0.36], ["C", 0.6667, 0.6667, 0.36], ["C", 0.8333, 0.0, 0.36], ["C", 0.6667, 0.1667, 0.36], ["C", 0.8333, 0.5, 0.36], ["C", 0.0, 0.8333, 0.36], ["C", 0.0, 0.3333, 0.36], ["H", 0.1667, 0.6667, 0.337], ["H", 0.3333, 0.0, 0.337], ["H", 0.1667, 0.1667, 0.337], ["H", 0.3333, 0.5, 0.337], ["H", 0.5, 0.8333, 0.337], ["H", 0.5, 0.3333, 0.337], ["H", 0.6667, 0.6667, 0.337], ["H", 0.8333, 0.0, 0.337], ["H", 0.6667, 0.1667, 0.337], ["H", 0.8333, 0.5, 0.337], ["H", 0.0, 0.8333, 0.337], ["H", 0.0, 0.3333, 0.337], ["Si", 0.0025, 0.5015, 0.9996], ["Si", 0.1623, 0.8371, 0.9996], ["Si", 0.9974, 0.0018, 0.9995], ["Si", 0.1702, 0.3348, 0.0006], ["Si", 0.3341, 0.6678, 0.9995], ["Si", 0.3365, 0.1671, 0.0004], ["Si", 0.4973, 0.4981, 0.0001], ["Si", 0.6653, 0.8306, 0.0002], ["Si", 0.498, 0.9964, 0.9998], ["Si", 0.6651, 0.3313, 0.9987], ["Si", 0.83, 0.6676, 0.9994], ["Si", 0.8371, 0.1722, 0.9994], ["C", 0.1672, 0.6702, 0.0124], ["C", 0.3328, 0.9989, 0.0137], ["C", 0.1674, 0.1658, 0.0132], ["C", 0.3338, 0.5024, 0.014], ["C", 0.5001, 0.8325, 0.0134], ["C", 0.5015, 0.3336, 0.0134], ["C", 0.6652, 0.6655, 0.0137], ["C", 0.8316, 0.0015, 0.0129], ["C", 0.6661, 0.166, 0.0123], ["C", 0.833, 0.5, 0.0121], ["C", 0.9963, 0.8342, 0.0131], ["C", 0.0022, 0.3358, 0.0138], ["Si", 0.1669, 0.6673, 0.0538], ["Si", 0.3331, 0.9995, 0.0542], ["Si", 0.1667, 0.1662, 0.054], ["Si", 0.3335, 0.5008, 0.0543], ["Si", 0.4999, 0.8329, 0.0542], ["Si", 0.5005, 0.3333, 0.0541], ["Si", 0.6663, 0.6663, 0.0542], ["Si", 0.833, 0.0003, 0.054], ["Si", 0.6664, 0.1664, 0.0537], ["Si", 0.8329, 0.4997, 0.0536], ["Si", 0.9992, 0.8335, 0.054], ["Si", 0.0003, 0.3338, 0.0542], ["C", 0.1667, 0.5, 0.0677], ["C", 0.3333, 0.8333, 0.0677], ["C", 0.1667, 1.0, 0.0677], ["C", 0.3333, 0.3333, 0.0677], ["C", 0.5, 0.6667, 0.0677], ["C", 0.5, 0.1667, 0.0677], ["C", 0.6667, 0.5, 0.0677], ["C", 0.8333, 0.8333, 0.0677], ["C", 0.6667, 1.0, 0.0677], ["C", 0.8333, 0.3333, 0.0677], ["C", 0.0, 0.6667, 0.0677], ["C", 0.0, 0.1667, 0.0677], ["Si", 0.1667, 0.5, 0.1085], ["Si", 0.3333, 0.8333, 0.1085], ["Si", 0.1667, 1.0, 0.1085], ["Si", 0.3333, 0.3333, 0.1085], ["Si", 0.5, 0.6667, 0.1085], ["Si", 0.5, 0.1667, 0.1085], ["Si", 0.6667, 0.5, 0.1085], ["Si", 0.8333, 0.8333, 0.1085], ["Si", 0.6667, 1.0, 0.1085], ["Si", 0.8333, 0.3333, 0.1085], ["Si", 0.0, 0.6667, 0.1085], ["Si", 0.0, 0.1667, 0.1085], ["C", 0.1667, 0.6667, 0.1221], ["C", 0.3333, 0.0, 0.1221], ["C", 0.1667, 0.1667, 0.1221], ["C", 0.3333, 0.5, 0.1221], ["C", 0.5, 0.8333, 0.1221], ["C", 0.5, 0.3333, 0.1221], ["C", 0.6667, 0.6667, 0.1221], ["C", 0.8333, 0.0, 0.1221], ["C", 0.6667, 0.1667, 0.1221], ["C", 0.8333, 0.5, 0.1221], ["C", 0.0, 0.8333, 0.1221], ["C", 0.0, 0.3333, 0.1221], ["Si", 0.1667, 0.6667, 0.1628], ["Si", 0.3333, 0.0, 0.1628], ["Si", 0.1667, 0.1667, 0.1628], ["Si", 0.3333, 0.5, 0.1628], ["Si", 0.5, 0.8333, 0.1628], ["Si", 0.5, 0.3333, 0.1628], ["Si", 0.6667, 0.6667, 0.1628], ["Si", 0.8333, 0.0, 0.1628], ["Si", 0.6667, 0.1667, 0.1628], ["Si", 0.8333, 0.5, 0.1628], ["Si", 0.0, 0.8333, 0.1628], ["Si", 0.0, 0.3333, 0.1628], ["C", 1.0, 0.5, 0.1763], ["C", 0.1667, 0.8333, 0.1763], ["C", 0.0, 0.0, 0.1763], ["C", 0.1667, 0.3333, 0.1763], ["C", 0.3333, 0.6667, 0.1763], ["C", 0.3333, 0.1667, 0.1763], ["C", 0.5, 0.5, 0.1763], ["C", 0.6667, 0.8333, 0.1763], ["C", 0.5, 1.0, 0.1763], ["C", 0.6667, 0.3333, 0.1763], ["C", 0.8333, 0.6667, 0.1763], ["C", 0.8333, 0.1667, 0.1763], ["Si", 1.0, 0.5, 0.2171], ["Si", 0.1667, 0.8333, 0.2171], ["Si", 0.0, 0.0, 0.2171], ["Si", 0.1667, 0.3333, 0.2171], ["Si", 0.3333, 0.6667, 0.2171], ["Si", 0.3333, 0.1667, 0.2171], ["Si", 0.5, 0.5, 0.2171], ["Si", 0.6667, 0.8333, 0.2171], ["Si", 0.5, 1.0, 0.2171], ["Si", 0.6667, 0.3333, 0.2171], ["Si", 0.8333, 0.6667, 0.2171], ["Si", 0.8333, 0.1667, 0.2171], ["C", 0.1667, 0.6667, 0.2307], ["C", 0.3333, 0.0, 0.2307], ["C", 0.1667, 0.1667, 0.2307], ["C", 0.3333, 0.5, 0.2307], ["C", 0.5, 0.8333, 0.2307], ["C", 0.5, 0.3333, 0.2307], ["C", 0.6667, 0.6667, 0.2307], ["C", 0.8333, 0.0, 0.2307], ["C", 0.6667, 0.1667, 0.2307], ["C", 0.8333, 0.5, 0.2307], ["C", 0.0, 0.8333, 0.2307], ["C", 0.0, 0.3333, 0.2307], ["H", 0.1667, 0.6667, 0.2538], ["H", 0.3333, 0.0, 0.2538], ["H", 0.1667, 0.1667, 0.2538], ["H", 0.3333, 0.5, 0.2538], ["H", 0.5, 0.8333, 0.2538], ["H", 0.5, 0.3333, 0.2538], ["H", 0.6667, 0.6667, 0.2538], ["H", 0.8333, 0.0, 0.2538], ["H", 0.6667, 0.1667, 0.2538], ["H", 0.8333, 0.5, 0.2538], ["H", 0.0, 0.8333, 0.2538], ["H", 0.0, 0.3333, 0.2538], ["Y", 0.8376, 0.5072, 0.9375], ["O", 0.3769, 0.4748, 0.8562], ["O", 0.1541, 0.6927, 0.7334], ["Mg", 0.6653, 0.7783, 0.7049], ["Mg", 0.4115, 0.6888, 0.8396], ["Mg", 0.5665, 0.5986, 0.8795], ["O", 0.3499, 0.4833, 0.7962], ["O", 0.9823, 0.1762, 0.6762], ["Mg", 0.4149, 0.1911, 0.7622], ["O", 0.0104, 0.5052, 0.6265], ["O", 0.3155, 0.8038, 0.6772], ["O", 0.9175, 0.4573, 0.8974], ["Mg", 0.5058, 0.8694, 0.6531], ["Mg", 0.901, 0.1189, 0.7665], ["O", 0.2557, 0.1157, 0.9088], ["O", 0.6587, 0.9563, 0.6828], ["O", 0.6809, 0.3259, 0.6265], ["Mg", 0.7348, 0.2891, 0.7878], ["Y", 0.7264, 0.3981, 0.8705], ["O", 0.3435, 0.1595, 0.9652], ["O", 0.7049, 0.988, 0.9141], ["Y", 0.4454, 0.3645, 0.8197], ["O", 0.5029, 0.3388, 0.7323], ["O", 0.3388, 0.6761, 0.9633], ["Mg", 0.321, 0.9912, 0.6465], ["O", 0.1418, 0.9844, 0.6745], ["O", 0.7065, 0.6776, 0.7947], ["Mg", 0.6426, 0.6347, 0.9412], ["Mg", 0.1932, 0.8481, 0.7619], ["Mg", 0.2053, 0.3266, 0.7667], ["O", 0.5145, 0.4968, 0.6268], ["O", 0.9944, 0.0037, 0.6261], ["O", 0.6561, 0.5154, 0.8439], ["Y", 0.3101, 0.023, 0.8718], ["O", 0.1096, 0.9076, 0.8444], ["O", 0.8547, 0.1841, 0.9641], ["Mg", 0.1565, 0.1627, 0.6505], ["Mg", 0.9875, 0.8413, 0.6481], ["Mg", 0.823, 0.0065, 0.9468], ["O", 0.2647, 0.1966, 0.7861], ["O", 0.6639, 0.324, 0.9624], ["O", 0.9916, 0.0056, 0.9637], ["Mg", 0.1635, 0.0307, 0.9458], ["Y", 0.4968, 0.9801, 0.7986], ["Mg", 0.7968, 0.5677, 0.8109], ["O", 0.2929, 0.1898, 0.8468], ["O", 0.1559, 0.8501, 0.9639], ["O", 0.2935, 0.3132, 0.6813], ["O", 0.5977, 0.782, 0.8608], ["Y", 0.1472, 0.7438, 0.8282], ["O", 0.3318, 0.1652, 0.6273], ["O", 0.2972, 0.487, 0.7347], ["O", 0.3923, 0.9032, 0.844], ["Y", 0.0615, 0.5427, 0.7687], ["Y", 0.2279, 0.2871, 0.8823], ["O", 0.8356, 0.4374, 0.7592], ["O", 0.826, 0.1565, 0.6261], ["Mg", 0.0275, 0.3465, 0.9447], ["O", 0.8013, 0.9433, 0.7373], ["O", 0.4922, 0.7804, 0.7303], ["O", 0.9373, 0.9941, 0.7965], ["O", 0.1539, 0.8227, 0.627], ["Y", 0.4927, 0.1474, 0.9339], ["Y", 0.5343, 0.3044, 0.6601], ["O", 0.7067, 0.1089, 0.7697], ["Mg", 0.1314, 0.3367, 0.703], ["Y", 0.9898, 0.0187, 0.7071], ["Y", 0.7273, 0.472, 0.7246], ["Mg", 0.6779, 0.6784, 0.6485], ["O", 0.1678, 0.41, 0.9121], ["O", 0.4857, 0.9805, 0.964], ["O", 0.3882, 0.9107, 0.9102], ["O", 0.0852, 0.9194, 0.7379], ["O", 0.1688, 0.3235, 0.6256], ["O", 0.8339, 0.8347, 0.676], ["Mg", 0.5351, 0.8294, 0.9344], ["Y", 0.8917, 0.3318, 0.6569], ["O", 0.3386, 0.6746, 0.6264], ["Y", 0.3335, 0.4941, 0.6519], ["O", 0.1516, 0.5014, 0.6789], ["O", 0.6898, 0.651, 0.7353], ["O", 0.6685, 0.8264, 0.9645], ["O", 0.6568, 0.8325, 0.6272], ["Mg", 0.2891, 0.811, 0.9454], ["O", 0.0384, 0.3353, 0.7924], ["O", 0.992, 0.6994, 0.7901], ["O", 0.0058, 0.5001, 0.9639], ["O", 0.3983, 0.0053, 0.7491], ["O", 0.7485, 0.3842, 0.6844], ["O", 0.5367, 0.2279, 0.7978], ["O", 0.838, 0.4054, 0.8251], ["O", 0.2711, 0.7752, 0.7906], ["Mg", 0.1325, 0.0657, 0.8166], ["O", 0.537, 0.8, 0.8021], ["O", 0.8339, 0.6756, 0.6267], ["O", 0.4899, 0.4961, 0.9654], ["O", 0.7217, 0.0684, 0.8343], ["O", 0.6857, 0.5258, 0.9067], ["Mg", 0.4261, 0.4431, 0.7115], ["Y", 0.2657, 0.9384, 0.706], ["Y", 0.7378, 0.8659, 0.8236], ["Mg", 0.2903, 0.6563, 0.7112], ["Mg", 0.0846, 0.4623, 0.8797], ["Y", 0.8792, 0.8115, 0.7636], ["O", 0.0554, 0.2121, 0.737], ["Mg", 0.3354, 0.5059, 0.9421], ["Y", 0.6116, 0.0072, 0.7256], ["O", 0.8186, 0.664, 0.9638], ["O", 0.4459, 0.1029, 0.6812], ["Y", 0.5961, 0.9836, 0.8758], ["O", 0.5589, 0.1831, 0.8854], ["O", 0.5307, 0.5987, 0.6813], ["O", 0.1944, 0.5865, 0.8464], ["Mg", 0.9015, 0.2527, 0.8285], ["Mg", 0.82, 0.0013, 0.6521], ["O", 0.4823, 0.9918, 0.6257], ["Mg", 0.1923, 0.4234, 0.8252], ["Mg", 0.1723, 0.6618, 0.6491], ["O", 0.4985, 0.6447, 0.9165], ["O", 0.0573, 0.2869, 0.8553], ["Y", 0.5079, 0.6514, 0.7664], ["O", 0.1794, 0.3438, 0.9659]]}, "definitions": "The barrier for holes is the channel's valence edge less the insulator's, and that for electrons is the insulator's conduction edge less the channel's. By our own rule, the glass's valence edge passes over one filled level for every 20 anions, which in oxides usually puts it 0.2 to 0.7 eV under the highest, and with nitrogen can put it further. Its conduction edge passes over up to as many empty levels that are spread over fewer than ten atoms.", "run_times": ["r²SCAN and HSE06 on the channel's crystal (8 atoms): 8 s on 16 vCPUs (Intel Xeon).", "melt, quench and vibrations of the glass with PET-MAD, 6 runs (110 atoms): 3,032 to 3,095 s each on 4 vCPUs (AMD EPYC).", "r²SCAN relaxation of the glass in the DFT code, 6 runs (110 atoms): 83 to 278 s each on 16 vCPUs (AMD EPYC, Intel Xeon).", "levels of the glass in the DFT code, once with HSE06 and twice with dielectric-dependent PBE0, 6 runs (110 atoms): 227 to 669 s each on 16 vCPUs (AMD EPYC, Intel Xeon).", "melt and quench of the insulator on the channel with PET-MAD, 10 runs (290 atoms): 727 to 2,215 s each on 16 vCPUs (AMD EPYC, Intel Xeon).", "r²SCAN relaxation of the stack in the DFT code, 10 runs (386 atoms): 258 to 1,148 s each on 16 vCPUs (AMD EPYC, Intel Xeon)."]}